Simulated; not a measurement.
{"formula": "NaBN2H6", "space_group": "P2_1/c", "property": "infrared spectrum", "method": {"name": "r²SCAN, from the harmonic vibrations at Γ and the Born charges", "program": "dft", "known_error": "In our tests of r²SCAN on 200 measured infrared and Raman lines of 41 crystals, half of the frequencies were within 1.6% and nine in ten within 7%, soft ones worst, but no intensity was compared with a measurement."}, "notes": ["By symmetry, the optical modes are 30Ag + 30Bg, seen in Raman spectra alone; and 29Au + 28Bu, seen in infrared spectra alone.", "Only a few kinds of bond are examined in naming a mode's motion, so it may also stretch others.", "The lines are at their harmonic, transverse frequencies. Stability away from Γ wasn't calculated. Intensities are areas, averaged over directions and for a mole of the formula as it's written. A relative one has the largest as 100, and is null where symmetry forbids the line. Brackets give the direction of the field that is absorbed. Only the main shares of the kinetic energy are given.", "Harmonic stretches of bonds to H lie several per cent above the real ones.", "The remaining notes are on the crystal's structure and ground state.", "The gap in r²SCAN is typically 20 to 30% too narrow, by our tests."], "structure": {"cell": {"a": 5.032, "b": 7.804, "c": 10.152, "beta": 116.59}, "sites": [["Na", "4e", 0.1423, 0.0921, 0.3278], ["B", "4e", 0.1556, 0.737, 0.9589], ["N", "4e", 0.0693, 0.6936, 0.5756], ["N", "4e", 0.3103, 0.6005, 0.692], ["H", "4e", 0.0652, 0.1775, 0.6453], ["H", "4e", 0.0989, 0.1074, 0.9686], ["H", "4e", 0.2671, 0.6498, 0.4117], ["H", "4e", 0.3427, 0.6228, 0.0126], ["H", "4e", 0.4298, 0.6872, 0.7713], ["H", "4e", 0.452, 0.5575, 0.652]], "relaxed_in": "r²SCAN", "starting_structure": "a measured one from the Crystallography Open Database"}, "values": {"infrared_active_lines": 57, "strongest_line_cm-1": 2320, "its_intensity_km_per_mol": 527, "total_intensity_km_per_mol": 3169, "highest_polar_longitudinal_frequency_cm-1": 3490, "lines": [{"frequency_cm-1": 78, "symmetry": "Bg", "relative_intensity": null, "raman_active": true, "kinetic_energy": "Na 57%, N 33%"}, {"frequency_cm-1": 83, "symmetry": "Au (∥ b)", "relative_intensity": 0, "raman_active": false, "kinetic_energy": "Na 79%"}, {"frequency_cm-1": 87, "symmetry": "Ag", "relative_intensity": null, "raman_active": true, "kinetic_energy": "Na 57%, N 24%"}, {"frequency_cm-1": 104, "symmetry": "Ag", "relative_intensity": null, "raman_active": true, "kinetic_energy": "Na 51%, N 28%"}, {"frequency_cm-1": 115, "symmetry": "Bu (⊥ b)", "relative_intensity": 0, "raman_active": false, "kinetic_energy": "N 43%, Na 38%", "motion": "shifts BN₂H₆ groups"}, {"frequency_cm-1": 116, "symmetry": "Ag", "relative_intensity": null, "raman_active": true, "kinetic_energy": "Na 48%, N 36%"}, {"frequency_cm-1": 118, "symmetry": "Au (∥ b)", "relative_intensity": 0, "raman_active": false, "kinetic_energy": "N 73%", "motion": "shifts BN₂H₆ groups"}, {"frequency_cm-1": 125, "symmetry": "Bu (⊥ b)", "relative_intensity": 7, "raman_active": false, "kinetic_energy": "Na 55%, N 32%"}, {"frequency_cm-1": 129, "symmetry": "Bg", "relative_intensity": null, "raman_active": true, "kinetic_energy": "Na 53%, N 24%"}, {"frequency_cm-1": 131, "symmetry": "Au (∥ b)", "relative_intensity": 1, "raman_active": false, "kinetic_energy": "Na 88%"}, {"frequency_cm-1": 135, "symmetry": "Ag", "relative_intensity": null, "raman_active": true, "kinetic_energy": "N 29%, Na 29%, B 28%", "motion": "shifts BN₂H₆ groups"}, {"frequency_cm-1": 138, "symmetry": "Ag", "relative_intensity": null, "raman_active": true, "kinetic_energy": "N 65%, Na 21%", "motion": "shifts BN₂H₆ groups"}, {"frequency_cm-1": 140, "symmetry": "Bg", "relative_intensity": null, "raman_active": true, "kinetic_energy": "N 50%, Na 30%"}, {"frequency_cm-1": 160, "symmetry": "Bg", "relative_intensity": null, "raman_active": true, "kinetic_energy": "Na 69%, N 17%"}, {"frequency_cm-1": 161, "symmetry": "Au (∥ b)", "relative_intensity": 0, "raman_active": false, "kinetic_energy": "N 37%, B 35%, H 21%", "motion": "turns BN₂H₆ groups"}, {"frequency_cm-1": 166, "symmetry": "Bu (⊥ b)", "relative_intensity": 8, "raman_active": false, "kinetic_energy": "Na 46%, N 34%"}, {"frequency_cm-1": 168, "symmetry": "Bg", "relative_intensity": null, "raman_active": true, "kinetic_energy": "N 69%, H 16%"}, {"frequency_cm-1": 176, "symmetry": "Bu (⊥ b)", "relative_intensity": 2, "raman_active": false, "kinetic_energy": "B 47%, H 27%, N 15%", "motion": "turns BN₂H₆ groups"}, {"frequency_cm-1": 176, "symmetry": "Bg", "relative_intensity": null, "raman_active": true, "kinetic_energy": "N 34%, B 32%, H 23%", "motion": "turns BN₂H₆ groups"}, {"frequency_cm-1": 177, "symmetry": "Au (∥ b)", "relative_intensity": 0, "raman_active": false, "kinetic_energy": "N 61%, H 18%", "motion": "shifts BN₂H₆ groups"}, {"frequency_cm-1": 183, "symmetry": "Ag", "relative_intensity": null, "raman_active": true, "kinetic_energy": "N 42%, H 25%, B 17%", "motion": "turns BN₂H₆ groups"}, {"frequency_cm-1": 193, "symmetry": "Bu (⊥ b)", "relative_intensity": 5, "raman_active": false, "kinetic_energy": "N 41%, Na 30%, H 18%"}, {"frequency_cm-1": 199, "symmetry": "Ag", "relative_intensity": null, "raman_active": true, "kinetic_energy": "B 45%, Na 25%, H 21%"}, {"frequency_cm-1": 206, "symmetry": "Bg", "relative_intensity": null, "raman_active": true, "kinetic_energy": "B 52%, H 22%, N 17%"}, {"frequency_cm-1": 213, "symmetry": "Au (∥ b)", "relative_intensity": 11, "raman_active": false, "kinetic_energy": "B 48%, H 25%", "motion": "turns BN₂H₆ groups"}, {"frequency_cm-1": 240, "symmetry": "Bg", "relative_intensity": null, "raman_active": true, "kinetic_energy": "N 32%, Na 30%, H 24%", "motion": "turns BN₂H₆ groups"}, {"frequency_cm-1": 241, "symmetry": "Au (∥ b)", "relative_intensity": 2, "raman_active": false, "kinetic_energy": "N 40%, H 26%, Na 25%", "motion": "turns BN₂H₆ groups"}, {"frequency_cm-1": 247, "symmetry": "Ag", "relative_intensity": null, "raman_active": true, "kinetic_energy": "N 42%, Na 24%, H 23%", "motion": "turns BN₂H₆ groups"}, {"frequency_cm-1": 255, "symmetry": "Bu (⊥ b)", "relative_intensity": 2, "raman_active": false, "kinetic_energy": "N 35%, H 32%, B 27%", "motion": "turns BN₂H₆ groups"}, {"frequency_cm-1": 285, "symmetry": "Au (∥ b)", "relative_intensity": 3, "raman_active": false, "kinetic_energy": "Na 34%, N 29%, H 27%"}, {"frequency_cm-1": 296, "symmetry": "Ag", "relative_intensity": null, "raman_active": true, "kinetic_energy": "N 39%, H 30%, Na 26%", "motion": "turns BN₂H₆ groups"}, {"frequency_cm-1": 296, "symmetry": "Bu (⊥ b)", "relative_intensity": 10, "raman_active": false, "kinetic_energy": "Na 40%, N 31%, H 28%"}, {"frequency_cm-1": 309, "symmetry": "Bg", "relative_intensity": null, "raman_active": true, "kinetic_energy": "N 39%, Na 34%, H 25%"}, {"frequency_cm-1": 407, "symmetry": "Ag", "relative_intensity": null, "raman_active": true, "kinetic_energy": "H 95%", "motion": "bends BN₂H₆ groups"}, {"frequency_cm-1": 407, "symmetry": "Bg", "relative_intensity": null, "raman_active": true, "kinetic_energy": "H 96%", "motion": "bends BN₂H₆ groups"}, {"frequency_cm-1": 411, "symmetry": "Bu (⊥ b)", "relative_intensity": 7, "raman_active": false, "kinetic_energy": "H 80%", "motion": "bends BN₂H₆ groups"}, {"frequency_cm-1": 424, "symmetry": "Au (∥ b)", "relative_intensity": 0, "raman_active": false, "kinetic_energy": "H 71%, N 21%", "motion": "bends BN₂H₆ groups"}, {"frequency_cm-1": 426, "symmetry": "Bg", "relative_intensity": null, "raman_active": true, "kinetic_energy": "H 54%, N 34%", "motion": "bends BN₂H₆ groups"}, {"frequency_cm-1": 431, "symmetry": "Au (∥ b)", "relative_intensity": 6, "raman_active": false, "kinetic_energy": "H 80%", "motion": "bends BN₂H₆ groups"}, {"frequency_cm-1": 436, "symmetry": "Bu (⊥ b)", "relative_intensity": 9, "raman_active": false, "kinetic_energy": "H 76%, N 16%", "motion": "bends BN₂H₆ groups"}, {"frequency_cm-1": 442, "symmetry": "Ag", "relative_intensity": null, "raman_active": true, "kinetic_energy": "H 43%, N 35%, B 20%", "motion": "bends BN₂H₆ groups"}, {"frequency_cm-1": 447, "symmetry": "Bu (⊥ b)", "relative_intensity": 2, "raman_active": false, "kinetic_energy": "H 56%, N 30%", "motion": "bends BN₂H₆ groups"}, {"frequency_cm-1": 448, "symmetry": "Ag", "relative_intensity": null, "raman_active": true, "kinetic_energy": "H 74%, N 23%", "motion": "bends BN₂H₆ groups"}, {"frequency_cm-1": 450, "symmetry": "Bg", "relative_intensity": null, "raman_active": true, "kinetic_energy": "H 61%, N 24%", "motion": "bends BN₂H₆ groups"}, {"frequency_cm-1": 451, "symmetry": "Au (∥ b)", "relative_intensity": 3, "raman_active": false, "kinetic_energy": "H 61%, N 23%", "motion": "bends BN₂H₆ groups"}, {"frequency_cm-1": 773, "symmetry": "Au (∥ b)", "relative_intensity": 0, "raman_active": false, "kinetic_energy": "H 63%, N 30%", "motion": "bends BN₂H₆ groups"}, {"frequency_cm-1": 778, "symmetry": "Bu (⊥ b)", "relative_intensity": 30, "raman_active": false, "kinetic_energy": "H 65%, N 27%", "motion": "bends BN₂H₆ groups"}, {"frequency_cm-1": 801, "symmetry": "Ag", "relative_intensity": null, "raman_active": true, "kinetic_energy": "N 50%, H 29%, B 21%"}, {"frequency_cm-1": 804, "symmetry": "Bg", "relative_intensity": null, "raman_active": true, "kinetic_energy": "N 50%, H 30%, B 20%"}, {"frequency_cm-1": 834, "symmetry": "Bu (⊥ b)", "relative_intensity": 1, "raman_active": false, "kinetic_energy": "H 54%, N 24%, B 22%", "motion": "bends BN₂H₆ groups"}, {"frequency_cm-1": 837, "symmetry": "Au (∥ b)", "relative_intensity": 0, "raman_active": false, "kinetic_energy": "H 56%, N 24%, B 21%", "motion": "bends BN₂H₆ groups"}, {"frequency_cm-1": 867, "symmetry": "Ag", "relative_intensity": null, "raman_active": true, "kinetic_energy": "H 87%", "motion": "bends BN₂H₆ groups"}, {"frequency_cm-1": 870, "symmetry": "Bg", "relative_intensity": null, "raman_active": true, "kinetic_energy": "H 88%", "motion": "bends BN₂H₆ groups"}, {"frequency_cm-1": 956, "symmetry": "Au (∥ b)", "relative_intensity": 4, "raman_active": false, "kinetic_energy": "H 61%, N 21%, B 17%", "motion": "bends BN₂H₆ groups"}, {"frequency_cm-1": 958, "symmetry": "Bu (⊥ b)", "relative_intensity": 9, "raman_active": false, "kinetic_energy": "H 63%, N 20%, B 17%", "motion": "bends BN₂H₆ groups"}, {"frequency_cm-1": 960, "symmetry": "Bg", "relative_intensity": null, "raman_active": true, "kinetic_energy": "H 62%, N 23%, B 16%", "motion": "bends BN₂H₆ groups"}, {"frequency_cm-1": 962, "symmetry": "Ag", "relative_intensity": null, "raman_active": true, "kinetic_energy": "H 64%, N 19%, B 16%", "motion": "bends BN₂H₆ groups"}, {"frequency_cm-1": 1018, "symmetry": "Au (∥ b)", "relative_intensity": 9, "raman_active": false, "kinetic_energy": "N 58%, H 27%, B 15%"}, {"frequency_cm-1": 1019, "symmetry": "Bu (⊥ b)", "relative_intensity": 4, "raman_active": false, "kinetic_energy": "N 60%, H 23%, B 18%"}, {"frequency_cm-1": 1020, "symmetry": "Ag", "relative_intensity": null, "raman_active": true, "kinetic_energy": "N 59%, H 23%, B 18%"}, {"frequency_cm-1": 1020, "symmetry": "Bg", "relative_intensity": null, "raman_active": true, "kinetic_energy": "N 55%, H 25%, B 20%"}, {"frequency_cm-1": 1027, "symmetry": "Au (∥ b)", "relative_intensity": 13, "raman_active": false, "kinetic_energy": "H 74%", "motion": "bends BN₂H₆ groups"}, {"frequency_cm-1": 1031, "symmetry": "Bu (⊥ b)", "relative_intensity": 0, "raman_active": false, "kinetic_energy": "H 74%", "motion": "bends BN₂H₆ groups"}, {"frequency_cm-1": 1042, "symmetry": "Ag", "relative_intensity": null, "raman_active": true, "kinetic_energy": "H 81%", "motion": "bends BN₂H₆ groups"}, {"frequency_cm-1": 1057, "symmetry": "Bg", "relative_intensity": null, "raman_active": true, "kinetic_energy": "H 80%", "motion": "bends BN₂H₆ groups"}, {"frequency_cm-1": 1148, "symmetry": "Ag", "relative_intensity": null, "raman_active": true, "kinetic_energy": "H 64%, N 28%", "motion": "bends BN₂H₆ groups"}, {"frequency_cm-1": 1150, "symmetry": "Bg", "relative_intensity": null, "raman_active": true, "kinetic_energy": "H 65%, N 29%", "motion": "bends BN₂H₆ groups"}, {"frequency_cm-1": 1150, "symmetry": "Au (∥ b)", "relative_intensity": 6, "raman_active": false, "kinetic_energy": "H 63%, N 32%", "motion": "bends BN₂H₆ groups"}, {"frequency_cm-1": 1156, "symmetry": "Bu (⊥ b)", "relative_intensity": 23, "raman_active": false, "kinetic_energy": "H 66%, N 29%", "motion": "bends BN₂H₆ groups"}, {"frequency_cm-1": 1171, "symmetry": "Bu (⊥ b)", "relative_intensity": 24, "raman_active": false, "kinetic_energy": "H 81%, B 18%", "motion": "bends BN₂H₆ groups"}, {"frequency_cm-1": 1178, "symmetry": "Au (∥ b)", "relative_intensity": 5, "raman_active": false, "kinetic_energy": "H 82%, B 16%", "motion": "bends BN₂H₆ groups"}, {"frequency_cm-1": 1179, "symmetry": "Ag", "relative_intensity": null, "raman_active": true, "kinetic_energy": "H 80%, B 16%", "motion": "bends BN₂H₆ groups"}, {"frequency_cm-1": 1182, "symmetry": "Bg", "relative_intensity": null, "raman_active": true, "kinetic_energy": "H 82%, B 17%", "motion": "bends BN₂H₆ groups"}, {"frequency_cm-1": 1199, "symmetry": "Ag", "relative_intensity": null, "raman_active": true, "kinetic_energy": "H 93%", "motion": "bends BN₂H₆ groups"}, {"frequency_cm-1": 1200, "symmetry": "Bu (⊥ b)", "relative_intensity": 4, "raman_active": false, "kinetic_energy": "H 93%", "motion": "bends BN₂H₆ groups"}, {"frequency_cm-1": 1202, "symmetry": "Bg", "relative_intensity": null, "raman_active": true, "kinetic_energy": "H 92%", "motion": "bends BN₂H₆ groups"}, {"frequency_cm-1": 1202, "symmetry": "Au (∥ b)", "relative_intensity": 1, "raman_active": false, "kinetic_energy": "H 93%", "motion": "bends BN₂H₆ groups"}, {"frequency_cm-1": 1225, "symmetry": "Au (∥ b)", "relative_intensity": 12, "raman_active": false, "kinetic_energy": "H 90%", "motion": "bends BN₂H₆ groups"}, {"frequency_cm-1": 1225, "symmetry": "Bu (⊥ b)", "relative_intensity": 2, "raman_active": false, "kinetic_energy": "H 91%", "motion": "bends BN₂H₆ groups"}, {"frequency_cm-1": 1229, "symmetry": "Ag", "relative_intensity": null, "raman_active": true, "kinetic_energy": "H 91%", "motion": "bends BN₂H₆ groups"}, {"frequency_cm-1": 1231, "symmetry": "Bg", "relative_intensity": null, "raman_active": true, "kinetic_energy": "H 90%", "motion": "bends BN₂H₆ groups"}, {"frequency_cm-1": 1287, "symmetry": "Bu (⊥ b)", "relative_intensity": 1, "raman_active": false, "kinetic_energy": "H 86%", "motion": "bends BN₂H₆ groups"}, {"frequency_cm-1": 1293, "symmetry": "Bg", "relative_intensity": null, "raman_active": true, "kinetic_energy": "H 86%", "motion": "bends BN₂H₆ groups"}, {"frequency_cm-1": 1294, "symmetry": "Au (∥ b)", "relative_intensity": 0, "raman_active": false, "kinetic_energy": "H 87%", "motion": "bends BN₂H₆ groups"}, {"frequency_cm-1": 1298, "symmetry": "Ag", "relative_intensity": null, "raman_active": true, "kinetic_energy": "H 87%", "motion": "bends BN₂H₆ groups"}, {"frequency_cm-1": 1452, "symmetry": "Bg", "relative_intensity": null, "raman_active": true, "kinetic_energy": "H 88%", "motion": "bends BN₂H₆ groups"}, {"frequency_cm-1": 1454, "symmetry": "Ag", "relative_intensity": null, "raman_active": true, "kinetic_energy": "H 88%", "motion": "bends BN₂H₆ groups"}, {"frequency_cm-1": 1455, "symmetry": "Au (∥ b)", "relative_intensity": 0, "raman_active": false, "kinetic_energy": "H 89%", "motion": "bends BN₂H₆ groups"}, {"frequency_cm-1": 1456, "symmetry": "Bu (⊥ b)", "relative_intensity": 2, "raman_active": false, "kinetic_energy": "H 89%", "motion": "bends BN₂H₆ groups"}, {"frequency_cm-1": 1642, "symmetry": "Ag", "relative_intensity": null, "raman_active": true, "kinetic_energy": "H 95%", "motion": "bends BN₂H₆ groups"}, {"frequency_cm-1": 1642, "symmetry": "Bg", "relative_intensity": null, "raman_active": true, "kinetic_energy": "H 95%", "motion": "bends BN₂H₆ groups"}, {"frequency_cm-1": 1653, "symmetry": "Au (∥ b)", "relative_intensity": 2, "raman_active": false, "kinetic_energy": "H 95%", "motion": "bends BN₂H₆ groups"}, {"frequency_cm-1": 1653, "symmetry": "Bu (⊥ b)", "relative_intensity": 16, "raman_active": false, "kinetic_energy": "H 96%", "motion": "bends BN₂H₆ groups"}, {"frequency_cm-1": 2161, "symmetry": "Bu (⊥ b)", "relative_intensity": 69, "raman_active": false, "kinetic_energy": "H 93%", "motion": "stretches B–H"}, {"frequency_cm-1": 2162, "symmetry": "Au (∥ b)", "relative_intensity": 73, "raman_active": false, "kinetic_energy": "H 93%", "motion": "stretches B–H antisymmetrically"}, {"frequency_cm-1": 2170, "symmetry": "Ag", "relative_intensity": null, "raman_active": true, "kinetic_energy": "H 93%", "motion": "stretches B–H"}, {"frequency_cm-1": 2177, "symmetry": "Bg", "relative_intensity": null, "raman_active": true, "kinetic_energy": "H 94%", "motion": "stretches B–H"}, {"frequency_cm-1": 2304, "symmetry": "Au (∥ b)", "relative_intensity": 64, "raman_active": false, "kinetic_energy": "H 95%", "motion": "stretches B–H"}, {"frequency_cm-1": 2306, "symmetry": "Bu (⊥ b)", "relative_intensity": 30, "raman_active": false, "kinetic_energy": "H 95%", "motion": "stretches B–H"}, {"frequency_cm-1": 2317, "symmetry": "Ag", "relative_intensity": null, "raman_active": true, "kinetic_energy": "H 94%", "motion": "stretches B–H"}, {"frequency_cm-1": 2320, "symmetry": "Bu (⊥ b)", "relative_intensity": 100, "raman_active": false, "kinetic_energy": "H 92%", "motion": "stretches B–H antisymmetrically"}, {"frequency_cm-1": 2330, "symmetry": "Bg", "relative_intensity": null, "raman_active": true, "kinetic_energy": "H 93%", "motion": "stretches B–H"}, {"frequency_cm-1": 2334, "symmetry": "Au (∥ b)", "relative_intensity": 3, "raman_active": false, "kinetic_energy": "H 92%", "motion": "stretches B–H"}, {"frequency_cm-1": 2336, "symmetry": "Ag", "relative_intensity": null, "raman_active": true, "kinetic_energy": "H 93%", "motion": "stretches B–H"}, {"frequency_cm-1": 2341, "symmetry": "Bg", "relative_intensity": null, "raman_active": true, "kinetic_energy": "H 93%", "motion": "stretches B–H"}, {"frequency_cm-1": 3354, "symmetry": "Au (∥ b)", "relative_intensity": 0, "raman_active": false, "kinetic_energy": "H 95%", "motion": "stretches N–H"}, {"frequency_cm-1": 3355, "symmetry": "Bu (⊥ b)", "relative_intensity": 2, "raman_active": false, "kinetic_energy": "H 95%", "motion": "stretches N–H"}, {"frequency_cm-1": 3355, "symmetry": "Bg", "relative_intensity": null, "raman_active": true, "kinetic_energy": "H 95%", "motion": "stretches N–H"}, {"frequency_cm-1": 3356, "symmetry": "Ag", "relative_intensity": null, "raman_active": true, "kinetic_energy": "H 95%", "motion": "stretches N–H"}, {"frequency_cm-1": 3473, "symmetry": "Ag", "relative_intensity": null, "raman_active": true, "kinetic_energy": "H 93%", "motion": "stretches N–H"}, {"frequency_cm-1": 3475, "symmetry": "Bu (⊥ b)", "relative_intensity": 1, "raman_active": false, "kinetic_energy": "H 93%", "motion": "stretches N–H"}, {"frequency_cm-1": 3475, "symmetry": "Bg", "relative_intensity": null, "raman_active": true, "kinetic_energy": "H 93%", "motion": "stretches N–H"}, {"frequency_cm-1": 3477, "symmetry": "Au (∥ b)", "relative_intensity": 0, "raman_active": false, "kinetic_energy": "H 93%", "motion": "stretches N–H"}, {"frequency_cm-1": 3488, "symmetry": "Bg", "relative_intensity": null, "raman_active": true, "kinetic_energy": "H 93%", "motion": "stretches N–H"}, {"frequency_cm-1": 3488, "symmetry": "Au (∥ b)", "relative_intensity": 2, "raman_active": false, "kinetic_energy": "H 93%", "motion": "stretches N–H"}, {"frequency_cm-1": 3489, "symmetry": "Ag", "relative_intensity": null, "raman_active": true, "kinetic_energy": "H 93%", "motion": "stretches N–H"}, {"frequency_cm-1": 3489, "symmetry": "Bu (⊥ b)", "relative_intensity": 2, "raman_active": false, "kinetic_energy": "H 93%", "motion": "stretches N–H"}]}, "ground_state": {"method": "r²SCAN", "program": "dft", "energy_above_hull_meV_per_atom": 218, "magnetic_order": "none"}, "notes_on_the_results": {"notes": ["The Born charges, as means over directions and each element's atoms, are 1.06 for Na, 0.80 for B, −0.57 for N and −0.12 for H. A line's dipole needn't follow from the mean Born charges, since their principal values run from −1.22 to −0.20 for N and from −0.84 to 0.40 for H."]}, "run_times": {"this_property": ["r²SCAN DFPT Γ-point phonons, permittivity and Born charges with their ground state (40 atoms, 36 k-points, further k-points of its own for the field's response): 36 s on 16 vCPUs (AMD EPYC)."]}}